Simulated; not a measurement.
{"formula": "Rb2LiNbS4", "space_group": "P-1", "property": "electric field gradients and quadrupole couplings", "method": {"name": "r²SCAN+rVV10", "program": "dft", "known_error": "In our tests on 74 crystals, 83 quadrupole couplings of various elements lay typically 10% from the measured ones, and within 25% four times in five, though small ones can be far off."}, "notes": ["The gradients are for atoms at rest. Vzz is the tensor's principal value of largest size. A coupling is the size of eQVzz/h, for the isotope's tabulated quadrupole moment Q (Stone, IAEA, INDC(NDS)-0833, 2021). A site's number counts its element's sites in the structure's order.", "The remaining notes are on the crystal's structure and ground state.", "The gap in r²SCAN+rVV10 is typically 20 to 30% too narrow, by our tests."], "caution": "Some of these results are doubtful; see the notes after them.", "structure": {"cell": {"a": 7.022, "b": 11.386, "c": 11.812, "alpha": 71.78, "beta": 87.56, "gamma": 83.17}, "sites": [["Rb", "2i", 0.1748, 0.0967, 0.2535], ["Rb", "2i", 0.2357, 0.6284, 0.7212], ["Rb", "2i", 0.2516, 0.651, 0.3473], ["Rb", "2i", 0.2515, 0.1559, 0.8563], ["Li", "2i", 0.2784, 0.4779, 0.0702], ["Li", "2i", 0.3285, 0.9896, 0.5863], ["Nb", "2i", 0.2761, 0.2745, 0.4864], ["Nb", "2i", 0.2856, 0.7702, 0.9871], ["S", "2i", 0.0308, 0.6628, 0.992], ["S", "2i", 0.0453, 0.1438, 0.5354], ["S", "2i", 0.2313, 0.8984, 0.1008], ["S", "2i", 0.2471, 0.4045, 0.5986], ["S", "2i", 0.2592, 0.379, 0.288], ["S", "2i", 0.3402, 0.8828, 0.7948], ["S", "2i", 0.4409, 0.8527, 0.4672], ["S", "2i", 0.4644, 0.3765, 0.9335]], "relaxed_in": "r²SCAN+rVV10", "starting_structure": "a measured one from the Crystallography Open Database"}, "values": {"sites": {"Rb1": {"Vzz_1e21_V_per_m2": -1.6, "asymmetry": 0.2, "isotope": "87Rb", "quadrupole_coupling_size_MHz": 5.16, "highest_NQR_line_MHz": 2.6}, "Rb2": {"Vzz_1e21_V_per_m2": -2.18, "asymmetry": 0.54, "isotope": "87Rb", "quadrupole_coupling_size_MHz": 7.05, "highest_NQR_line_MHz": 3.7}, "Rb3": {"Vzz_1e21_V_per_m2": -2.95, "asymmetry": 0.43, "isotope": "87Rb", "quadrupole_coupling_size_MHz": 9.53, "highest_NQR_line_MHz": 4.91}, "Rb4": {"Vzz_1e21_V_per_m2": -2.81, "asymmetry": 0.51, "isotope": "87Rb", "quadrupole_coupling_size_MHz": 9.07, "highest_NQR_line_MHz": 4.73}, "Li1": {"Vzz_1e21_V_per_m2": -0.048, "asymmetry": 0.25, "isotope": "7Li", "quadrupole_coupling_size_MHz": 0.046, "highest_NQR_line_MHz": 0.023}, "Li2": {"Vzz_1e21_V_per_m2": -0.06, "asymmetry": 0.71, "isotope": "7Li", "quadrupole_coupling_size_MHz": 0.058, "highest_NQR_line_MHz": 0.031}, "Nb1": {"Vzz_1e21_V_per_m2": 3.15, "asymmetry": 0.31, "Vzz_axis": "at 42° to its shortest bond (to S)", "isotope": "93Nb", "quadrupole_coupling_size_MHz": 24.3, "highest_NQR_line_MHz": 4.03}, "Nb2": {"Vzz_1e21_V_per_m2": 2.6, "asymmetry": 0.31, "Vzz_axis": "at 77° to its shortest bond (to S)", "isotope": "93Nb", "quadrupole_coupling_size_MHz": 20.1, "highest_NQR_line_MHz": 3.33}, "S1": {"Vzz_1e21_V_per_m2": -0.79, "asymmetry": 0.64, "isotope": "33S", "quadrupole_coupling_size_MHz": 1.33, "highest_NQR_line_MHz": 0.71}, "S2": {"Vzz_1e21_V_per_m2": 1.41, "asymmetry": 0.62, "isotope": "33S", "quadrupole_coupling_size_MHz": 2.36, "highest_NQR_line_MHz": 1.25}, "S3": {"Vzz_1e21_V_per_m2": 0.72, "asymmetry": 0.29, "isotope": "33S", "quadrupole_coupling_size_MHz": 1.2, "highest_NQR_line_MHz": 0.609}, "S4": {"Vzz_1e21_V_per_m2": 0.89, "asymmetry": 0.36, "isotope": "33S", "quadrupole_coupling_size_MHz": 1.5, "highest_NQR_line_MHz": 0.764}, "S5": {"Vzz_1e21_V_per_m2": -0.72, "asymmetry": 0.41, "isotope": "33S", "quadrupole_coupling_size_MHz": 1.21, "highest_NQR_line_MHz": 0.624}, "S6": {"Vzz_1e21_V_per_m2": -0.74, "asymmetry": 0.55, "isotope": "33S", "quadrupole_coupling_size_MHz": 1.23, "highest_NQR_line_MHz": 0.647}, "S7": {"Vzz_1e21_V_per_m2": -1.17, "asymmetry": 0.81, "isotope": "33S", "quadrupole_coupling_size_MHz": 1.97, "highest_NQR_line_MHz": 1.09}, "S8": {"Vzz_1e21_V_per_m2": 0.74, "asymmetry": 0.91, "isotope": "33S", "quadrupole_coupling_size_MHz": 1.23, "highest_NQR_line_MHz": 0.696}}}, "ground_state": {"method": "r²SCAN+rVV10", "program": "dft", "energy_above_hull_meV_per_atom": 0, "magnetic_order": "none"}, "notes_on_the_results": {"notes": ["By Löwdin's projections, Nb1's d orbitals hold 3.89 electrons, and dxy + dx²−y² − (dxz + dyz)/2 − dz² is +0.06, with z along the axis of Vzz; Nb2's d orbitals hold 3.88 electrons, and dxy + dx²−y² − (dxz + dyz)/2 − dz² is +0.04, with z along the axis of Vzz. These counts move charge from anions to cations, so they compare only between sites with like neighbours, and to about 0.03 electron. A positive imbalance makes Vzz more positive, but uneven p orbitals, which aren't counted, often outweigh it.", "Where the asymmetry is near 1, Vzz's sign and axis say little."]}, "run_times": {"this_property": ["r²SCAN+rVV10 single point with electric field gradients (32 atoms, 54 k-points): 32 s on 16 vCPUs (AMD EPYC).", "r²SCAN+rVV10 single point (32 atoms, 54 k-points): 53 s on 16 vCPUs (AMD EPYC).", "Together these used 23 vCPU-minutes."]}}